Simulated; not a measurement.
{"formula": "PbS", "space_group": "I4/mmm", "property": "relaxed structure and formation energy", "method": {"name": "r²SCAN+rVV10", "program": "dft", "known_error": "On layered crystals in our tests, it missed measured formation enthalpies by 0.08 eV per atom and volumes by 1.9% on average. Its competing phases and elements may have used any of our builds. Put on one zero, their energies agreed within 0.13 meV per atom in nine of ten, but about one magnetic run in fifty ended in another state."}, "notes": ["A learned potential took the relaxation's first steps, and DFT finished it. No distortion of lower symmetry was looked for, except any that an order of spins or orbitals brings, so the crystal may be unstable against one.", "The values with spin–orbit coupling rest on a further run, with no atom moved. All the others leave it out. In our tests on four compounds of Pb, formation energies lay 0.12 eV per atom below measured enthalpies on average without the coupling, and 0.03 below with it.", "The hull is built from a list of measured and predicted phases of these elements, in the same method. Most of those were relaxed by a learned potential and then loosely by DFT, which in a few left the potential's cell as it was.", "Without spin–orbit coupling, which lowers free atoms of Tl, Pb, Bi and Po, the cohesive energy is too high.", "The formation energy is relative to fcc Pb and orthorhombic S₈.", "With spin–orbit coupling a gap in r²SCAN+rVV10 is usually too narrow, so it needn't be nearer the real one than the gap without."], "caution": "Some of these results are doubtful; see the notes after them.", "values": {"formation_energy_eV_per_atom": -0.593, "energy_above_hull_meV_per_atom": 78, "cohesive_energy_eV_per_atom": 3.68, "band_gap_eV": 0.79, "gap_is_direct": false, "least_direct_gap_eV": 1.72, "density_g_per_cm3": 6.98, "volume_Å3_per_atom": 28.48, "magnetic_order": "none", "formation_energy_with_spin_orbit_eV_per_atom": -0.487, "band_gap_with_spin_orbit_eV": 0.67, "least_direct_gap_with_spin_orbit_eV": 1.32, "dimensions_of_bonding": 2, "is_polar": false, "nearest_neighbours_Å": {"Pb–S": 2.67}, "neighbours": {"Pb": "5 S (1 at 2.67 and 4 at 2.96 Å)", "S": "5 Pb (1 at 2.67 and 4 at 2.96 Å)"}, "shortest_distances_of_other_pairs_Å": {"Pb–Pb": 3.65}, "lowest_mixture_of_other_formulas": [{"formula": "PbS2", "space_group": "I4/mcm", "share_of_atoms": 0.75, "formation_energy_eV_per_atom": -0.421, "structure_is_from": "the Materials Project"}, {"formula": "Pb", "share_of_atoms": 0.25}], "energy_above_that_mixture_meV_per_atom": -277}, "measured": ["Measured on PbS (NaCl type, Fm-3m): band gap 0.42 eV.", "Measured on PbS (phase not stated): band gap 0.41 eV (bulk crystal).", "Measured on PbS (Fm-3m): band gap 0.41 eV (powder, diffuse reflectance).", "Measured on PbS (Fm-3m): cohesive energy 570 kJ/mol, or 2.95 eV per atom (heats of formation).", "Measured on PbS (Fm-3m): cohesive energy 574.2 kJ/mol (298 K).", "Measured on PbS (Fm-3m): cohesive energy 570 kJ/mol (heats of formation).", "Measured on PbS (rock salt, Fm-3m): density 7.6 g/cm³ (300 K).", "Measured on PbS (cubic, Fm-3m): density 7.5 g/cm³.", "Measured on PbS (Fm-3m): formation enthalpy -0.5203 eV/atom (298 K).", "Measured on PbS (Fm-3m): formation enthalpy -100 kJ/mol, or -0.518 eV/atom (298 K).", "Measured on PbS (Fm-3m): formation enthalpy -100.4 kJ/mol (298 K).", "Measured on PbS (rocksalt, Fm-3m): smallest direct gap 0.41 eV (300 K, direct).", "Measured on PbS (rocksalt, Fm-3m): smallest direct gap 0.41 eV (300 K).", "Measured on PbS (Fm-3m): volume 26.06 Å³/atom (250 K, diffraction).", "Measured on PbS (Fm-3m): volume 25.91 Å³/atom (150 K, diffraction)."], "structure": {"cell": {"a": 4.184, "c": 13.014}, "sites": [["Pb", "4e", 0, 0, 0.1404], ["S", "4e", 0, 0, 0.3455]], "relaxed_in": "r²SCAN+rVV10", "before_relaxation": {"source": "a calculated one from the Alexandria database", "space_group": "I4/mmm", "cell": {"a": 4.231, "c": 13.66}, "sites": [["Pb", "4e", 0, 0, 0.1457], ["S", "4e", 0, 0, 0.3425]]}}, "notes_on_the_results": {"notes": ["In a separate calculation of its elastic constants at 0 K, a strain lowered the structure's energy, so it came out mechanically unstable. These values are for it undistorted.", "Through its 5 S, Pb shares edges with 8 Pb, and corners with 4 Pb (Pb–S–Pb 173°).", "The strongest bonds, judged by their lengths, form layers, and the shortest contact between those is Pb–Pb at 3.65 Å.", "The crystal lies 78 meV per atom above another structure of this formula, a measured one (COD 9013402) in space group Fm-3m. That structure has a formation energy of −0.671 eV per atom and 26.2 Å³ per atom, and is listed with 2 atoms in its primitive cell. On its own mesh of k-points, that structure's gap is 0.9 eV in r²SCAN+rVV10 (a full calculation, which looks between those k-points, may find it up to 1 eV narrower, or closed).", "No moments survive from a start with parallel spins.", "The band gap is indirect, from a point near k = (0.41, 0, 1) to the zone-boundary point k = (0, 0, 1). The least direct gap lies at a point near k = (0.43, 0, 0.21). Here k is in the reciprocal axes of the conventional cell.", "Spin–orbit coupling narrows the gap in r²SCAN+rVV10 little, if at all. In our tests on such compounds of Pb, Bi or Po, that gap was typically 20 to 30% narrower than HSE06's, which may itself be too wide."]}, "run_times": {"relaxation_and_ground_state": ["The learned potential PET-MAD, first guess at the structure, which DFT may not use (4 atoms): 11 s on 4 vCPUs (AMD EPYC).", "r²SCAN+rVV10 single point, 2 runs (4 atoms): 4 s (100 k-points) and 5 s (72 k-points, spin-polarised) on 4 vCPUs (AMD EPYC).", "r²SCAN+rVV10 relaxation, 2 runs (4 atoms): 8 s (72 k-points, 6 steps) and 12 s (400 k-points, 5 steps) on 4 vCPUs (AMD EPYC).", "r²SCAN+rVV10 single point with band energies, 5 runs (4 atoms, 243 k-points): from 5 s (bands at 7 k-points) to 9 s (bands at 112 k-points) on 4 vCPUs (AMD EPYC), summing to 32 s.", "r²SCAN+rVV10+SOC single point with band energies (4 atoms, 100 k-points, bands at 11 k-points): 7 s on 4 vCPUs (AMD EPYC).", "r²SCAN+rVV10+SOC single point with band energies (4 atoms, 100 k-points, with a search for the band edges over many further k-points): 6 s on 16 vCPUs (AMD EPYC).", "Together these used 6.9 vCPU-minutes."]}}